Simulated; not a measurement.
{"formula": "Hf4NbC5", "space_group": "I4/m", "property": "orbital make-up of the electronic states", "method": {"name": "r²SCAN, with Löwdin's projections of the states", "program": "our DFT code", "known_error": "In our tests on 61 crystals, our DFT code and VASP agreed within 0.05 eV on a centre and 1 point on a share nine times in ten, but another choice of orbitals often changes a share by 10 to 60% of itself, and typically moves a centre by 0.1 eV, or by 0.3 for an early metal's d and 0.7 for a metal's p."}, "notes": ["Our DFT code projects the states on free atoms' orbitals, made orthogonal by Löwdin's method, and our own script averages over energy, so counts and shares are approximate.", "A shell's centre is the mean energy of the middle 80% of its filled states, over all its element's atoms, and its marks are the means around their 10% and 90% points. Its count includes its share of the bonds, so a formally empty shell has one too.", "Energies are from the Fermi level, and states are counted down to −17 eV. A shell may have gaps between its marks, so its centre is a mean and needn't be a level. Weight in a distant band can pull a mark far out, and the centre too.", "Densities of states are of both spins, and are converged to about 5%, except beside narrow peaks and in dips. Those at the Fermi level are averaged over about 0.1 eV, so beside a steep edge they take in its tail.", "The rest of the states lies in shells that aren't named, such as most elements' outer s, or in no orbital, as between the atoms. Most metals' empty p shells aren't projected on, so their neighbours' counts and shares take in part of that weight.", "These states are calculated without spin–orbit coupling, which would split Hf 5d."], "values": {"filled_shells": {"Hf 5d": {"electrons_per_atom": 2.8, "centre_eV": null, "lower_mark_eV": null, "upper_mark_eV": -1.9}, "Nb 4d": {"electrons_per_atom": 3.7, "centre_eV": null, "lower_mark_eV": null, "upper_mark_eV": -1.9}, "C 2p": {"electrons_per_atom": 3.3, "centre_eV": -3.45, "lower_mark_eV": -5.4, "upper_mark_eV": -1.6}}, "states_at_the_fermi_level_per_eV_per_atom": 0.19, "mean_states_per_eV_per_atom_in_ranges_from_the_fermi_level": {"−1.5 to 0 eV": 0.16, "−0.3 to 0 eV": 0.16, "0 to 0.3 eV": 0.2, "0 to 1.5 eV": 0.26}, "shares_at_the_fermi_level_percent": {"C 2p": 42, "Hf 5d": 34, "Nb 4d": 20, "the rest": 4}, "states_at_the_fermi_level_per_eV_per_atom_of_its_element": {"Hf 5d": 0.16, "Nb 4d": 0.37, "C 2p": 0.16}}, "structure": {"cell": {"a": 7.279, "c": 4.606}, "sites": [["Hf", "8h", 0.2004, 0.4005, 0], ["Nb", "2a", 0, 0, 0], ["C", "2b", 0, 0, 0.5], ["C", "8h", 0.0992, 0.7037, 0]], "relaxed_in": "r²SCAN", "starting_structure": "a calculated one from the Alexandria database"}, "ground_state": {"method": "r²SCAN", "program": "our DFT code", "energy_above_hull_meV_per_atom": 2, "magnetic_order": "none"}, "notes_on_the_results": {"notes": ["Part of Hf 5d lies far down, among the s bands, which pull its lower mark down to −11.0 eV, and can pull its centre too, which comes out at −4.31 eV, so neither is given as a value.", "Part of Nb 4d lies far down, among the s bands, which pull its lower mark down to −9.5 eV, and can pull its centre too, which comes out at −4.13 eV, so neither is given as a value.", "Within 1.5 eV of the Fermi level the density of states, per eV and atom and averaged over about 0.1 eV, is highest (0.35) at the upper end of that range. Within 1.5 eV of the Fermi level it is lowest (0.12) at −0.75 eV."]}, "run_times": {"this_property": ["Our DFT code, r²SCAN single point with density of states (10 atoms, 9×9×9 k-mesh, 17×17×17 k-mesh for the density of states): 32 s on 16 vCPUs (AMD EPYC)."]}}